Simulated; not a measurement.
{"formula": "BaGe2O5", "space_group": "Cmce", "property": "refractive index and optical absorption", "method": {"name": "r²SCAN by independent particles, moved to HSE06's gap, without excitons, local fields, phonons or spin–orbit coupling", "program": "dft", "known_error": "In our tests on 54 crystals with direct gaps over 1.2 eV, it missed the refractive index measured below the gap by 3% on average, while Abbe numbers were about a quarter too high, and absorption near the edge was often only half the measured."}, "notes": ["The onsets share the error of HSE06's gap. In our tests on 31 oxides and halides of Zn, Cd, Ga, In, Ge, Sn or Sb, HSE06's gap was nearly always narrower than the measured one, by 0.55 eV on average.", "The remaining notes are on the crystal's structure and ground state.", "The measured crystal that matches it was made under high pressure, and may be only metastable at normal pressure.", "The gap in r²SCAN is typically 20 to 30% too narrow, by our tests."], "values": {"refractive_index_at_long_wavelengths": 1.89, "electronic_permittivity": 3.58, "refractive_index_at_589_nm": 1.92, "refractive_index_at_589_nm_by_polarisation": {"along a": 1.93, "along b": 1.93, "along c": 1.9}, "birefringence_at_long_wavelengths": 0.028, "birefringence_at_589_nm": 0.03, "abbe_number": 46, "onset_of_direct_absorption_at_1_per_μm_eV": 4.21, "onset_above_band_gap_eV": 0.29, "onset_of_direct_absorption_at_10_per_μm_eV": 5.9, "direct_absorption_at_589_nm_per_μm": 0, "efficiency_of_an_ideal_solar_cell_0.5_μm_thick_by_direct_absorption_percent": 0.0}, "structure": {"cell": {"a": 5.546, "b": 9.874, "c": 14.358}, "sites": [["Ba", "8f", 0, 0.1627, 0.0807], ["Ge", "8f", 0, -0.0043, 0.3591], ["Ge", "8f", 0, 0.1723, 0.8176], ["O", "8e", 0.25, 0.2535, 0.25], ["O", "8f", 0, -0.0057, 0.2386], ["O", "8f", 0, 0.1674, 0.3989], ["O", "16g", 0.2437, 0.0905, 0.9063]], "relaxed_in": "r²SCAN", "starting_structure": "a measured one from the Crystallography Open Database"}, "ground_state": {"method": "r²SCAN", "program": "dft", "energy_above_hull_meV_per_atom": 29, "magnetic_order": "none"}, "notes_on_the_results": {"notes": ["Every transition is moved up by 1.14 eV, which makes the least direct gap 3.91 eV, as in HSE06. That is also its band gap.", "The transition across r²SCAN's least direct gap, at Γ, is forbidden or nearly so: its Kane energy 2|p|²/m is under 0.01 eV. The first transition at that point whose mean Kane energy is 1 eV or more lies 0.72 eV higher.", "Some polarisation reaches 1 per μm at 3.99 eV, and at 4.64 eV all of them do, a spread of 0.65 eV. By axis, it is first reached at 3.99 eV along a, 4.22 eV along b and 4.64 eV along c."]}, "run_times": {"this_property": ["HSE06 single point (32 atoms, 32 k-points): 2.8 min on 16 vCPUs (AMD EPYC).", "r²SCAN single point with independent-particle optics, 2 runs (32 atoms, 50 k-points): 63 s (1 k-point for the optics, 68 empty bands) and 39 min (108 empty bands) on 4 vCPUs (Intel Xeon).", "Together these used 3.4 vCPU-hours."]}}